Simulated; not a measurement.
{"formula": "Fe4Al3", "space_group": "I4/mmm", "property": "orbital make-up of the electronic states", "method": {"name": "r²SCAN, with Löwdin's projections of the states", "program": "our DFT code", "known_error": "In our tests on 61 crystals, our DFT code and VASP agreed within 0.05 eV on a centre and 1 point on a share nine times in ten, but another choice of orbitals often changes a share by 10 to 60% of itself, and typically moves a centre by 0.1 eV, or by 0.3 for an early metal's d and 0.7 for a metal's p."}, "notes": ["Our DFT code projects the states on free atoms' orbitals, made orthogonal by Löwdin's method, and our own script averages over energy, so counts and shares are approximate.", "A shell's centre is the mean energy of the middle 80% of its filled states, over all its element's atoms, and its marks are the means around their 10% and 90% points. Its count includes its share of the bonds, so a formally empty shell has one too.", "Energies are from the Fermi level, and states are counted down to −12 eV, or −17 for Al 3p. A shell may have gaps between its marks, so its centre is a mean and needn't be a level. Weight in a distant band can pull a mark far out, and the centre too.", "Densities of states are of both spins, and are converged to about 5%, except beside narrow peaks and in dips. Those at the Fermi level are averaged over about 0.1 eV, so beside a steep edge they take in its tail.", "The rest of the states lies in shells that aren't named, such as most elements' outer s, or in no orbital, as between the atoms. Most metals' empty p shells aren't projected on, so their neighbours' counts and shares take in part of that weight.", "The remaining notes are on the crystal's structure and ground state.", "r²SCAN puts the magnetic metals Cr, Fe and Co too low in energy beside many of their compounds, so one that has been made can seem unstable, most of all where that element is among its competing phases.", "r²SCAN can give a metal moments that are too large, or that the real one lacks, and can choose the wrong order."], "structure": {"cell": {"a": 3.05, "c": 19.151}, "sites": [["Fe", "4e", 0, 0, 0.1385], ["Fe", "4e", 0, 0, 0.4268], ["Al", "2a", 0, 0, 0], ["Al", "4e", 0, 0, 0.2931]], "relaxed_in": "r²SCAN", "starting_structure": "a calculated one from the Alexandria database"}, "values": {"filled_shells": {"Fe 3d": {"electrons_per_atom": 6.8, "centre_eV": -2.54, "lower_mark_eV": -4.5, "upper_mark_eV": -0.9}, "Al 3p": {"electrons_per_atom": 2.4, "centre_eV": -4.02, "lower_mark_eV": -7.9, "upper_mark_eV": -1.0}}, "states_at_the_fermi_level_per_eV_per_atom": 0.33, "mean_states_per_eV_per_atom_in_ranges_from_the_fermi_level": {"−1.5 to 0 eV": 0.78, "−0.3 to 0 eV": 0.45, "0 to 0.3 eV": 0.28, "0 to 1.5 eV": 0.5}, "shares_at_the_fermi_level_percent": {"Fe 3d": 66, "Al 3p": 20, "the rest": 15}, "states_at_the_fermi_level_per_eV_per_atom_of_its_element": {"Fe 3d": 0.38, "Al 3p": 0.15}}, "ground_state": {"method": "r²SCAN", "program": "our DFT code", "energy_above_hull_meV_per_atom": 38, "magnetic_order": "antiferromagnetic"}, "notes_on_the_results": {"notes": ["Within 1.5 eV of the Fermi level the density of states, per eV and atom and averaged over about 0.1 eV, is highest (1.70) at the lower end of that range. Within 1.5 eV of the Fermi level it is lowest (0.27) at +0.15 eV."]}, "run_times": {"this_property": ["Our DFT code, r²SCAN single point with density of states (14 atoms, 432 k-points, 1,764-point k-mesh for the density of states, spin-polarised): 21 s on 16 vCPUs (AMD EPYC)."]}}